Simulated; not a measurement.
{"formula": "TaFeCoGa", "space_group": "F-43m", "property": "surface energy and work function", "of": {"face": "(1 1 1)", "terminations": ["Ga, with Co at 0.85 Å beneath it as cut", "Fe, with Ta at 0.86 Å beneath it as cut"]}, "method": {"name": "r²SCAN on a slab", "program": "dft", "known_error": "In our r²SCAN tests on four faces of Fe and Ni, work functions were 0.25 to 1.0 eV too low, and Fe's mean surface energy matched measurement; other magnets' are untested."}, "notes": ["The slab was started in the crystal's magnetic order, and no other was tried at the face.", "The surface stress is rough: in our test on one face of a metal, it went from 0.8 to 1.9 N/m with the mesh and the thickness.", "The moments are sizes, for each element's outermost atoms, however deep those lie. Each is within a sphere whose radius is about 0.4 of its atom's shortest bond, so a change in that bond at the face changes the value by that alone.", "The cut breaks 19.7 Fe–Co (2.89 to 3.00 Å), 19.7 Fe–Ga (2.57 Å), 19.7 Ta–Ga (2.89 to 3.00 Å), 6.6 Co–Ga (2.57 Å), 6.6 Ta–Co (2.57 Å) and 6.6 Ta–Fe (2.57 Å) bonds per nm², for the two new faces together.", "The slab's two sides differ, so its energy and stress are their means, and any pair of numbers is in the order of the terminations.", "The slab is bare and stoichiometric. A learned potential (PET-OMat) chose its cut and starting positions, from which r²SCAN relaxed it, with its middle held. A reconstruction may have been missed, and no other thickness was tried.", "The values leave out spin–orbit coupling.", "The remaining notes are on the crystal's structure and ground state.", "r²SCAN puts the magnetic metals Cr, Fe and Co too low in energy beside many of their compounds, so one that has been made can seem unstable, most of all where that element is among its competing phases.", "r²SCAN can give a metal moments that are too large, or that the real one lacks, and can choose the wrong order."], "caution": "The crystal's structure or ground state is in some doubt; see the notes after the results.", "values": {"mean_surface_energy_J_per_m2": 2.71, "work_function_eV": [4.82, 4.21], "mean_tensile_surface_stress_averaged_over_directions_N_per_m": 2.1, "outer_atoms_move_out_from_slab_middle_A": [{"Ga": -0.19}, {"Fe": 0.05}], "moment_within_spheres_of_topmost_atoms_μB": [{"Co": 0.65, "Fe": 1.28}, {"Co": 1.36, "Fe": 2.78}], "their_moment_within_spheres_in_the_crystal_μB": [{"Co": 1.25, "Fe": 1.56}, {"Co": 1.25, "Fe": 1.56}]}, "structure": {"cell": {"a": 5.929}, "sites": [["Ta", "4a", 0, 0, 0], ["Fe", "4c", 0.25, 0.25, 0.25], ["Co", "4d", 0.75, 0.75, 0.75], ["Ga", "4b", 0.5, 0.5, 0.5]], "relaxed_in": "r²SCAN", "starting_structure": "a calculated one from the Open Quantum Materials Database", "slab": {"atoms": 64, "thickness_A": 13.7, "surface_cell": {"a": 7.17, "b": 8.49, "gamma": 90.0}}}, "ground_state": {"method": "r²SCAN", "program": "dft", "energy_above_hull_meV_per_atom": 30, "magnetic_order": "antiferromagnetic"}, "notes_on_the_results": {"notes": ["Another cut of this face gives 2.63 J/m², as the mean of its two sides.", "Another cut of this face gives 2.84 J/m², as the mean of its two sides.", "The remaining notes are on the crystal's structure and ground state.", "In its magnetic order, a distortion strains the crystal by up to 2.6%, which is averaged out in the structure that is given."]}, "run_times": {"this_property": ["The learned potential PET-OMat, first guess at the structure, which DFT may not use (16 atoms): 10 s on 4 vCPUs (AMD EPYC).", "The learned potential PET-OMat, screening and relaxations of candidate slabs, 3 runs (at most 96 atoms): from 24 s to 58 s (both of those: 1 face) on 16 vCPUs, summing to 2.3 min.", "r²SCAN relaxation in a fixed cell, 6 runs (spin-polarised, cell with vacuum): from 3.1 min (32 atoms, 36 k-points, 6 steps) to 21 min (64 atoms, 30 k-points, 6 steps) on 16 vCPUs (Intel Xeon), summing to 66 min.", "r²SCAN single point, 9 runs (spin-polarised): from 71 s (32 atoms, 81 k-points, cell with vacuum) to 19 min (64 atoms, 56 k-points, cell with vacuum) on 16 vCPUs (Intel Xeon), summing to 53 min.", "Together these used 32 vCPU-hours.", "These runs were for 6 cuts of its faces together."]}}